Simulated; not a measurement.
{"material": "P6/mmm La₁₀Si₈O₃(10-10) on P6₃/mmc Hf(0001)", "family": "joints between two conductors", "design": {"substrate": "Hf", "film": "La10Si8O3", "fit": 1}, "method": "One abrupt interface between two stoichiometric slabs in vacuum, at 0 K, with the film strained to the substrate. Indices are on the axes of each space group's standard setting. Each crystal was relaxed beforehand in r²SCAN+rVV10 in VASP. The learned potential PET-MAD ranked its faces and endings, and with D3 chose the arrangement, and but for magnetic metals and some other magnets set the film's thinning and inner displacements and each slab's far face, which DFT holds as they are. r²SCAN+rVV10 in our DFT code (PAW, 480 eV, dipole correction) relaxed up to 6 Å on each side of the interface, and the same atoms of each slab alone, for up to three pairs of endings. The values are those of the pair with the highest work of separation less the cost of its two cuts, which is the potential's less what the bare slabs gain in DFT.", "check_against_measurements": {"summary": "The works were compared with published values for 30 pairs. The 6 pairs of solid elements, whose values rest on estimated surface energies, were 0.27 J/m² off (root mean square), but the 24 of a metal on a carbide, nitride or boride, mostly measured as liquid drops and then raised by 28% (the median by which the solid metals' calculated surface energies exceed their liquids' measured surface tensions), were 1.3 J/m² too high on average, and their differences hardly beat predicting none (1.15 against 1.26 J/m²). The work functions of 41 faces, nearly all of elements, were 0.31 eV off, and 0.11 eV too low on average. Works between other compounds, and the distance, are unchecked. About a fifth of the library was added after this comparison: most of its magnets, ordered alloys and semimetals, every crystal of over 24 atoms, and those with Pr, Nd or a noble gas.", "properties": {"work of separation": {"bar": "missed, with an error in a change of 1.18 J/m², against a bar of 0.45 and 1.44 for predicting no change", "least_change_taken_as_resolved": "1.45 J/m²"}, "contact potential": {"bar": "missed, with an error in a change of 0.41 eV, against a bar of 0.30 and 0.82 for predicting no change", "least_change_taken_as_resolved": "0.45 eV"}}}, "warnings": ["Nothing tests how far the two crystals would react in time, or whether this interface could be grown. Other faces, endings or oxygen contents can give very different values."], "substrate": {"formula": "Hf", "space_group": "P6_3/mmc", "lattice_lengths_A": [3.183, 3.183, 5.022], "face": "(0001)", "cells_in_the_ending": 1, "outer_planes_before_relaxing": "Hf, Hf at 2.5 Å", "bare_work_function_eV": 4.63}, "film": {"formula": "La10Si8O3", "space_group": "P6/mmm", "lattice_lengths_A": [10.943, 10.943, 4.663], "face": "(10-10)", "cells_in_the_ending": 1, "outer_planes_before_relaxing": "La₂Si₂, Si at 1.2 Å, La at 2.0 Å, La₂O₂ at 2.7 Å", "on_the_relaxed_bare_face": "each element's outermost atom lies at a depth of 0.0 Å for La, 0.0 Å for Si and 2.4 Å for O", "note": "The lattice lengths are the unstrained crystal's, and the bare levels the strained film's.", "bare_work_function_eV": 2.98}, "fit": "2 cells of La₁₀Si₈O₃(10-10) on 12 of Hf(0001), with [0001] along [1-210], in 105.3 Å² and 144 atoms; the film is strained by +2.4% and +0.8% in the plane and −1.1% along its normal", "values": {"work_of_separation_J_per_m2": 2.61, "shortest_distance_across_A": 2.77, "contact_potential_eV": -1.65}, "standard_errors": {}, "definitions": {"work_of_separation_J_per_m2": "The energy to part the interface into two relaxed slabs, with the film still strained.", "shortest_distance_across_A": "The shortest distance between an atom of the substrate and one of the film.", "contact_potential_eV": "The film's work function less the substrate's, on the bare faces that join."}, "search": ["the learned potential PET-MAD, with D3's dispersion, relaxed 32 placings of 3 pairs of endings, and has a work of separation of 2.84 J/m² for this one", "Hf ends, before relaxing and in one cell of its face, in Hf, Hf at 2.5 Å", "La₁₀Si₈O₃ ends, before relaxing and in one cell of its face, in La₂Si₂, Si at 1.2 Å, La at 2.0 Å, La₂O₂ at 2.7 Å"], "other_endings": ["in the same DFT with La₁₀Si₈O₃ ending in La₂Si₂O, La₂Si₂ at 2.0 Å, which ranks 0.29 J/m² behind: contact potential −1.52 eV and work of separation 2.33 J/m², with a bare work function of 3.10 eV for La₁₀Si₈O₃ and O–Hf nearest across (its joined cell's furthest atom, of O, moved 0.95 Å)", "in the same DFT with La₁₀Si₈O₃ ending in LaO, La at 0.8 Å, Si at 1.6 Å, La₂Si₂ at 2.7 Å (the cut goes through a plane of La₂O₂, and leaves it partly filled, with LaO), which ranks 0.80 J/m² behind: contact potential −2.24 eV and work of separation 1.79 J/m², with a bare work function of 2.39 eV for La₁₀Si₈O₃ and O–Hf nearest across (its joined cell's furthest atom, of Si, moved 2.43 Å; less sure, for a rearranged joined cell and the start of a reaction or of mixing)"], "bonding": "shortest distance across 2.77 Å (Si–Hf, the film's atom first); contacts within 1.17 times their covalent radii and 0.7 Å of both atoms' shortest: Si–Hf 13.3 per nm² at 2.77–3.01 Å, La–Hf 11.4 per nm² at 2.85–3.52 Å", "structure": {"cell_A": [[-4.774, -8.269, 0.0], [9.548, -5.513, 0.0], [0.0, 0.0, 43.2]], "symbols": "Hf Hf Hf Hf Hf Hf Hf Hf Hf Hf Hf Hf Hf Hf Hf Hf Hf Hf Hf Hf Hf Hf Hf Hf Hf Hf Hf Hf Hf Hf Hf Hf Hf Hf Hf Hf Hf Hf Hf Hf Hf Hf Hf Hf Hf Hf Hf Hf Hf Hf Hf Hf Hf Hf Hf Hf Hf Hf Hf Hf La La Si Si O La La Si Si Si La La La O O La Si Si Si La La La La Si Si O La La Si Si Si La La La O O La Si Si Si La La La La Si Si O La La Si Si Si La La La O O La Si Si Si La La La La Si Si O La La Si Si Si La La La O O La Si Si Si La La", "substrate_atoms": 60, "positions_from_the_learned_potential_A": [[-0.0, -7.35, 7.05], [-1.59, -6.43, 9.47], [0.0, -7.35, 12.03], [-1.53, -6.41, 14.59], [0.07, -7.33, 17.03], [-1.59, -4.59, 7.05], [6.36, -9.19, 9.47], [-1.59, -4.59, 12.03], [6.36, -9.27, 14.52], [-1.64, -4.7, 17.47], [4.77, -10.11, 7.05], [3.18, -9.19, 9.47], [4.77, -10.11, 12.03], [3.15, -9.2, 14.65], [4.8, -10.09, 17.01], [3.18, -7.35, 7.05], [1.59, -6.43, 9.47], [3.18, -7.35, 12.03], [1.61, -6.46, 14.5], [3.18, -7.29, 17.1], [1.59, -4.59, 7.05], [-0.0, -3.68, 9.47], [1.59, -4.59, 12.03], [-0.11, -3.61, 14.56], [1.53, -4.56, 16.73], [-0.0, -1.84, 7.05], [7.96, -6.43, 9.47], [0.0, -1.84, 12.03], [8.02, -6.39, 14.52], [0.06, -1.75, 17.46], [6.36, -7.35, 7.05], [4.77, -6.43, 9.47], [6.37, -7.35, 12.03], [4.78, -6.43, 14.56], [6.49, -7.42, 16.76], [4.77, -4.59, 7.05], [3.18, -3.68, 9.47], [4.77, -4.59, 12.03], [3.22, -3.68, 14.5], [4.73, -4.62, 17.11], [3.18, -1.84, 7.05], [1.59, -0.92, 9.47], [-1.59, -10.11, 12.03], [1.6, -0.99, 14.59], [3.2, -1.92, 17.03], [-3.19, -7.35, 7.05], [4.77, -11.95, 9.47], [-3.18, -7.35, 12.03], [4.75, -11.93, 14.49], [-3.18, -7.35, 16.9], [7.95, -4.59, 7.05], [6.36, -3.68, 9.47], [3.18, -12.86, 12.03], [1.58, -11.91, 14.65], [7.95, -4.62, 17.01], [1.59, -10.11, 7.05], [-0.0, -9.19, 9.47], [1.59, -10.11, 12.03], [0.02, -9.2, 14.6], [1.64, -10.13, 17.76], [1.66, -10.12, 35.98], [0.47, -1.16, 36.15], [3.24, -2.77, 36.12], [7.23, -5.07, 36.12], [-3.12, -7.37, 35.62], [-1.37, -8.38, 34.2], [4.68, -11.87, 34.2], [6.26, -4.52, 34.09], [4.21, -3.33, 34.09], [0.46, -1.17, 32.99], [1.66, -10.12, 32.16], [7.63, -5.3, 31.43], [2.85, -2.54, 31.43], [4.03, -11.5, 31.43], [-0.74, -8.74, 31.43], [-3.12, -7.37, 30.68], [5.24, -3.92, 29.88], [8.98, -6.07, 28.79], [1.49, -1.77, 28.79], [-0.13, -9.11, 28.72], [3.43, -11.13, 28.72], [-3.12, -7.37, 26.75], [5.24, -3.92, 26.74], [7.93, -5.46, 26.74], [2.53, -2.39, 26.75], [1.65, -10.12, 26.75], [3.44, -11.13, 24.77], [-0.13, -9.11, 24.77], [1.49, -1.77, 24.7], [8.98, -6.07, 24.7], [5.22, -3.95, 23.62], [-3.12, -7.36, 22.92], [2.87, -2.56, 22.06], [7.6, -5.27, 22.06], [-0.74, -8.75, 22.29], [4.01, -11.47, 22.28], [1.66, -10.13, 21.44], [0.4, -1.28, 20.42], [4.3, -3.09, 19.34], [6.38, -4.34, 19.33], [4.75, -11.92, 19.65], [-1.44, -8.33, 19.72], [4.05, -5.99, 35.98], [-1.92, -5.3, 36.15], [0.85, -6.91, 36.12], [4.85, -9.21, 36.12], [-0.73, -3.24, 35.62], [1.02, -4.24, 34.2], [7.07, -7.73, 34.2], [3.88, -8.65, 34.09], [1.82, -7.47, 34.09], [-1.93, -5.3, 32.99], [4.04, -5.99, 32.16], [5.24, -9.43, 31.43], [0.46, -6.68, 31.43], [6.42, -7.36, 31.43], [1.65, -4.61, 31.43], [-0.73, -3.23, 30.68], [2.85, -8.05, 29.88], [6.59, -10.21, 28.79], [-0.9, -5.9, 28.79], [2.26, -4.98, 28.72], [5.82, -7.0, 28.72], [-0.73, -3.23, 26.75], [2.85, -8.06, 26.74], [5.54, -9.59, 26.74], [0.15, -6.52, 26.75], [4.04, -5.98, 26.75], [5.83, -7.0, 24.77], [2.26, -4.98, 24.77], [-0.9, -5.9, 24.7], [6.59, -10.21, 24.7], [2.86, -8.03, 23.62], [-0.74, -3.22, 22.87], [0.49, -6.69, 22.07], [5.2, -9.41, 22.05], [1.79, -4.69, 22.16], [6.33, -7.3, 22.19], [4.03, -5.98, 21.15], [-1.86, -5.19, 20.44], [1.65, -7.68, 19.34], [3.79, -8.85, 19.32], [6.9, -7.63, 19.62], [1.2, -4.37, 19.58]], "relaxed_positions_A": [[-0.0, -7.35, 7.05], [-1.59, -6.43, 9.47], [0.0, -7.35, 12.03], [-1.5, -6.39, 14.55], [0.06, -7.29, 16.98], [-1.59, -4.59, 7.05], [6.36, -9.19, 9.47], [-1.59, -4.59, 12.03], [6.36, -9.31, 14.49], [-1.63, -4.69, 17.43], [4.77, -10.11, 7.05], [3.18, -9.19, 9.47], [4.77, -10.11, 12.03], [3.16, -9.2, 14.62], [4.79, -10.05, 17.0], [3.18, -7.35, 7.05], [1.59, -6.43, 9.47], [3.18, -7.35, 12.03], [1.63, -6.48, 14.47], [3.2, -7.3, 17.04], [1.59, -4.59, 7.05], [-0.0, -3.68, 9.47], [1.59, -4.59, 12.03], [-0.14, -3.59, 14.54], [1.52, -4.55, 16.65], [-0.0, -1.84, 7.05], [7.96, -6.43, 9.47], [0.0, -1.84, 12.03], [8.06, -6.36, 14.49], [0.07, -1.75, 17.43], [6.36, -7.35, 7.05], [4.77, -6.43, 9.47], [6.37, -7.35, 12.03], [4.76, -6.42, 14.53], [6.51, -7.43, 16.65], [4.77, -4.59, 7.05], [3.18, -3.68, 9.47], [4.77, -4.59, 12.03], [3.25, -3.68, 14.47], [4.75, -4.63, 17.04], [3.18, -1.84, 7.05], [1.59, -0.92, 9.47], [-1.59, -10.11, 12.03], [1.6, -1.02, 14.55], [3.17, -1.92, 16.98], [-3.19, -7.35, 7.05], [4.77, -11.95, 9.47], [-3.18, -7.35, 12.03], [4.73, -11.92, 14.47], [-3.15, -7.37, 16.76], [7.95, -4.59, 7.05], [6.36, -3.68, 9.47], [3.18, -12.86, 12.03], [1.59, -11.91, 14.62], [7.92, -4.64, 17.0], [1.59, -10.11, 7.05], [-0.0, -9.19, 9.47], [1.59, -10.11, 12.03], [0.02, -9.2, 14.58], [1.64, -10.13, 17.65], [1.65, -10.13, 35.97], [0.45, -1.17, 36.14], [3.22, -2.78, 36.11], [7.22, -5.08, 36.11], [-3.13, -7.38, 35.61], [-1.38, -8.38, 34.19], [4.67, -11.88, 34.19], [6.25, -4.53, 34.08], [4.19, -3.34, 34.08], [0.45, -1.18, 32.98], [1.64, -10.13, 32.15], [7.61, -5.31, 31.42], [2.84, -2.55, 31.42], [4.02, -11.5, 31.42], [-0.75, -8.75, 31.42], [-3.13, -7.37, 30.67], [5.22, -3.93, 29.87], [8.97, -6.08, 28.78], [1.47, -1.77, 28.78], [-0.14, -9.12, 28.71], [3.42, -11.14, 28.71], [-3.13, -7.37, 26.74], [5.23, -3.93, 26.73], [7.92, -5.47, 26.73], [2.52, -2.39, 26.74], [1.64, -10.12, 26.74], [3.43, -11.14, 24.76], [-0.14, -9.12, 24.76], [1.48, -1.77, 24.69], [8.97, -6.08, 24.69], [5.21, -3.95, 23.62], [-3.14, -7.36, 22.86], [2.83, -2.56, 22.03], [7.62, -5.3, 22.0], [-0.66, -8.81, 22.29], [3.97, -11.47, 22.29], [1.65, -10.13, 21.43], [0.39, -1.27, 20.38], [4.3, -3.08, 19.3], [6.36, -4.32, 19.31], [4.78, -11.94, 19.47], [-1.49, -8.32, 19.63], [4.03, -5.99, 35.97], [-1.93, -5.3, 36.14], [0.84, -6.91, 36.11], [4.83, -9.22, 36.11], [-0.75, -3.25, 35.61], [1.01, -4.25, 34.19], [7.06, -7.74, 34.19], [3.86, -8.66, 34.08], [1.81, -7.47, 34.08], [-1.94, -5.31, 32.98], [4.03, -5.99, 32.15], [5.23, -9.44, 31.42], [0.45, -6.68, 31.42], [6.4, -7.37, 31.42], [1.64, -4.62, 31.42], [-0.75, -3.24, 30.67], [2.84, -8.06, 29.87], [6.58, -10.21, 28.78], [-0.91, -5.91, 28.78], [2.24, -4.99, 28.71], [5.81, -7.0, 28.71], [-0.74, -3.24, 26.74], [2.84, -8.06, 26.73], [5.53, -9.6, 26.73], [0.13, -6.53, 26.74], [4.02, -5.99, 26.74], [5.81, -7.0, 24.76], [2.24, -4.99, 24.76], [-0.91, -5.91, 24.69], [6.58, -10.21, 24.69], [2.86, -8.04, 23.62], [-0.78, -3.22, 22.85], [0.46, -6.68, 22.03], [5.23, -9.44, 22.0], [1.8, -4.71, 22.18], [6.34, -7.32, 22.22], [4.03, -5.99, 21.16], [-1.88, -5.2, 20.38], [1.64, -7.69, 19.3], [3.74, -8.85, 19.3], [6.84, -7.62, 19.48], [1.21, -4.37, 19.48]], "largest_force_eV_per_A": 0.009}, "run_times": ["structure search with the learned potential PET-MAD and D3 (144 atoms): 347 s on 16 vCPUs (AMD EPYC).", "r²SCAN+rVV10 relaxation of a slab in our DFT code, 5 runs (84 to 144 atoms): 152 to 1,654 s each on 16 vCPUs (Intel Xeon).", "r²SCAN+rVV10 single point of a slab in our DFT code, 3 runs (144 atoms): 384 to 646 s each on 60 vCPUs (AMD EPYC, Intel Xeon).", "r²SCAN+rVV10 relaxation of a slab in our DFT code (60 atoms): 357 s on 16 vCPUs (Intel Xeon).", "r²SCAN+rVV10 single point of a slab in our DFT code, 3 runs (60 to 84 atoms): 221 to 395 s each on 16 vCPUs (Intel Xeon).", "r²SCAN+rVV10 relaxation of a slab in our DFT code (84 atoms): 948 s on 16 vCPUs (Intel Xeon).", "r²SCAN+rVV10 single point of a slab in our DFT code (84 atoms): 724 s on 16 vCPUs (Intel Xeon)."]}